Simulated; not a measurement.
{"formula": "ZnFeP2O7", "space_group": "P2_1/c", "property": "band gap", "method": {"name": "HSE06, without phonons or spin–orbit coupling", "program": "dft", "known_error": "In our tests on 44 magnetic insulators of 3d metals, HSE06 missed the measured gap, mostly an edge of absorption, by 0.7 eV on average, and was usually too wide."}, "notes": ["Excitations within a partly filled d shell can absorb light far below this gap.", "Coordinates of k are in the reciprocal axes of the conventional cell.", "The remaining notes are on the crystal's structure and ground state.", "r²SCAN+U can choose the wrong magnetic order, or give one to a crystal that really has none."], "values": {"band_gap_eV": 3.96, "gap_type": "indirect", "valence_top_at": "zone-boundary point k = (0.5, 0.5, 0)", "conduction_bottom_at": "Γ", "least_direct_gap_eV": 4.0, "least_direct_gap_at": "Γ", "sizes_of_the_largest_moments_within_atomic_spheres_μB": {"Fe": 3.47}}, "structure": {"cell": {"a": 7.001, "b": 8.431, "c": 9.014, "beta": 112.34}, "sites": [["Zn", "4e", 0.1968, 0.0587, 0.3166], ["Fe", "4e", 0.2655, 0.0669, 0.8901], ["P", "4e", 0.0317, 0.7236, 0.969], ["P", "4e", 0.4373, 0.7355, 0.2571], ["O", "4e", 0.0126, 0.0901, 0.6532], ["O", "4e", 0.0493, 0.6149, 0.3978], ["O", "4e", 0.1249, 0.2312, 0.4505], ["O", "4e", 0.2485, 0.6749, 0.1005], ["O", "4e", 0.3806, 0.2394, 0.2966], ["O", "4e", 0.3872, 0.6052, 0.8067], ["O", "4e", 0.4661, 0.6061, 0.3821]], "relaxed_in": "r²SCAN+U (U = 2.5 eV on Fe)", "starting_structure": "a calculated one from the Materials Project"}, "ground_state": {"method": "r²SCAN+U", "program": "dft", "energy_above_hull_meV_per_atom": 2, "band_gap_eV": 3.26, "magnetic_order": "antiferromagnetic"}, "run_times": {"this_property": ["HSE06 single point with band energies (44 atoms, 12 k-points, bands at 6 k-points, spin-polarised): 2.3 min on 16 vCPUs (AMD EPYC)."]}}